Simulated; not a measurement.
{"material": "amorphous BeGeO₃ on GaN", "family": "amorphous insulators on GaN and silicon carbide", "design": {"channel": "GaN", "host": "Be", "guest": "Ge", "share": 0.5, "nitrogen": 0}, "what": "one periodic stack of amorphous BeGeO₃ and GaN(0001), with two interfaces", "formula": "Be27Ga120Ge27H18N120O90", "method": "Quenched from the melt with the learned potential PET-MAD, and partly relaxed in r²SCAN with the channel's inner planes held. The barriers use this stack's line-up, HSE06 edges for the channel, and dielectric-dependent PBE0 edges for the vibrating glass. The channel is two mirrored halves, whose backs are capped with hydrogen and face each other across a gap.", "check_against_measurements": {"summary": "Barriers for holes were compared with 18 photoemission values from three groups, mostly of simple oxides on GaN. A change of insulator within one group's values was 0.63 eV off, against 1.03 eV for predicting no change, but among the metal oxides alone it was hardly better than predicting no change. Barriers for electrons failed the same check (1.6 eV off, no better than no change), and oxynitrides, the interface's own dipole and the other properties are unchecked.", "properties": {"barrier for holes": {"bar": "missed, with an error in a change of 0.63 eV, where 0.5 was allowed and predicting no change gives 1.03", "least_change_taken_as_resolved": "0.65 eV"}}, "failed": {"barrier for electrons": "an error in a change of 1.63 eV, against a bar of 0.50 and 1.60 for predicting no change"}}, "known_limit": "Against 12 measured cases on GaN and SiC, ten of this method's conduction edges were within about 0.8 eV, as often high as low. MgO's was about 3 eV too low, and that of an oxide of Al and Ti 1.5 eV too high. So a change in the barrier for electrons between insulators was no better than predicting none.", "caveats": ["By our own rule, a cell is partly crystallised if its cations' strongest Bragg peak is over half a perfect crystal's. Glassy ones have 0.15 to 0.4 of it, and some lie between.", "The hybrid's gaps of these glasses can miss those of real films by about 2 eV either way. Silica's is 9.9 eV against a measured 8.9 (Afanas'ev and Stesmans, 2000), and MgO's barriers on GaN are 2.3 eV for holes and 0.1 for electrons, against a measured 1.2 and 2.8 (Supardan and colleagues, 2019)."], "quench_ps": 14.4, "partly_crystallised": false, "strongest_bragg_peak_of_the_cations": 0.197, "barriers_ev": {"electrons": 2.628, "holes": 1.056}, "r2scan_gap_at_one_k_point_ev": 1.175, "largest_force_left_ev_angstrom": 0.069, "structure_from_learned_potential": {"lattice_angstrom": [[9.567, 5.524, 0.0], [-9.567, 5.524, 0.0], [0.0, 0.0, 48.673]], "sites_fractional": [["Ga", 0.0072, 0.4977, 0.5729], ["Ga", 0.1732, 0.8386, 0.5765], ["Ga", 0.0073, 0.008, 0.5774], ["Ga", 0.1697, 0.3326, 0.5737], ["Ga", 0.3402, 0.6686, 0.5749], ["Ga", 0.3346, 0.1664, 0.5745], ["Ga", 0.5059, 0.4984, 0.5761], ["Ga", 0.6654, 0.8259, 0.5761], ["Ga", 0.5019, 0.0051, 0.576], ["Ga", 0.6774, 0.3376, 0.5757], ["Ga", 0.8477, 0.6657, 0.5785], ["Ga", 0.8242, 0.1533, 0.5771], ["N", 0.1728, 0.6702, 0.5632], ["N", 0.3354, 0.0006, 0.562], ["N", 0.1706, 0.1691, 0.5616], ["N", 0.338, 0.5004, 0.5622], ["N", 0.5031, 0.8369, 0.5632], ["N", 0.5061, 0.3324, 0.5637], ["N", 0.6772, 0.6642, 0.564], ["N", 0.8343, 0.9936, 0.5636], ["N", 0.6692, 0.1688, 0.5624], ["N", 0.8426, 0.5032, 0.562], ["N", 0.0048, 0.8381, 0.5648], ["N", 0.9962, 0.3229, 0.5633], ["Ga", 0.168, 0.6682, 0.5228], ["Ga", 0.3337, 0.9998, 0.5226], ["Ga", 0.1666, 0.1663, 0.5222], ["Ga", 0.3343, 0.5001, 0.5225], ["Ga", 0.5008, 0.8345, 0.5231], ["Ga", 0.501, 0.3333, 0.5232], ["Ga", 0.6689, 0.6666, 0.5236], ["Ga", 0.8337, 0.9992, 0.5235], ["Ga", 0.6671, 0.167, 0.5229], ["Ga", 0.8338, 0.501, 0.5225], ["Ga", 1.0, 0.8339, 0.5239], ["Ga", 0.9985, 0.3306, 0.5228], ["N", 0.0, 0.5, 0.5099], ["N", 0.1667, 0.8333, 0.5099], ["N", 0.0, 0.0, 0.5099], ["N", 0.1667, 0.3333, 0.5099], ["N", 0.3333, 0.6667, 0.5099], ["N", 0.3333, 0.1667, 0.5099], ["N", 0.5, 0.5, 0.5099], ["N", 0.6667, 0.8333, 0.5099], ["N", 0.5, 0.0, 0.5099], ["N", 0.6667, 0.3333, 0.5099], ["N", 0.8333, 0.6667, 0.5099], ["N", 0.8333, 0.1667, 0.5099], ["Ga", 0.0, 0.5, 0.4697], ["Ga", 0.1667, 0.8333, 0.4697], ["Ga", 0.0, 0.0, 0.4697], ["Ga", 0.1667, 0.3333, 0.4697], ["Ga", 0.3333, 0.6667, 0.4697], ["Ga", 0.3333, 0.1667, 0.4697], ["Ga", 0.5, 0.5, 0.4697], ["Ga", 0.6667, 0.8333, 0.4697], ["Ga", 0.5, 0.0, 0.4697], ["Ga", 0.6667, 0.3333, 0.4697], ["Ga", 0.8333, 0.6667, 0.4697], ["Ga", 0.8333, 0.1667, 0.4697], ["N", 0.1667, 0.6667, 0.4566], ["N", 0.3333, 1.0, 0.4566], ["N", 0.1667, 0.1667, 0.4566], ["N", 0.3333, 0.5, 0.4566], ["N", 0.5, 0.8333, 0.4566], ["N", 0.5, 0.3333, 0.4566], ["N", 0.6667, 0.6667, 0.4566], ["N", 0.8333, 1.0, 0.4566], ["N", 0.6667, 0.1667, 0.4566], ["N", 0.8333, 0.5, 0.4566], ["N", 0.0, 0.8333, 0.4566], ["N", 1.0, 0.3333, 0.4566], ["Ga", 0.1667, 0.6667, 0.4164], ["Ga", 0.3333, 1.0, 0.4164], ["Ga", 0.1667, 0.1667, 0.4164], ["Ga", 0.3333, 0.5, 0.4164], ["Ga", 0.5, 0.8333, 0.4164], ["Ga", 0.5, 0.3333, 0.4164], ["Ga", 0.6667, 0.6667, 0.4164], ["Ga", 0.8333, 1.0, 0.4164], ["Ga", 0.6667, 0.1667, 0.4164], ["Ga", 0.8333, 0.5, 0.4164], ["Ga", 0.0, 0.8333, 0.4164], ["Ga", 1.0, 0.3333, 0.4164], ["N", 0.0, 0.5, 0.4032], ["N", 0.1667, 0.8333, 0.4032], ["N", 0.0, 0.0, 0.4032], ["N", 0.1667, 0.3333, 0.4032], ["N", 0.3333, 0.6667, 0.4032], ["N", 0.3333, 0.1667, 0.4032], ["N", 0.5, 0.5, 0.4032], ["N", 0.6667, 0.8333, 0.4032], ["N", 0.5, 0.0, 0.4032], ["N", 0.6667, 0.3333, 0.4032], ["N", 0.8333, 0.6667, 0.4032], ["N", 0.8333, 0.1667, 0.4032], ["Ga", 0.0, 0.5, 0.363], ["Ga", 0.1667, 0.8333, 0.363], ["Ga", 0.0, 0.0, 0.363], ["Ga", 0.1667, 0.3333, 0.363], ["Ga", 0.3333, 0.6667, 0.363], ["Ga", 0.3333, 0.1667, 0.363], ["Ga", 0.5, 0.5, 0.363], ["Ga", 0.6667, 0.8333, 0.363], ["Ga", 0.5, 0.0, 0.363], ["Ga", 0.6667, 0.3333, 0.363], ["Ga", 0.8333, 0.6667, 0.363], ["Ga", 0.8333, 0.1667, 0.363], ["N", 0.1667, 0.6667, 0.3499], ["N", 0.3333, 1.0, 0.3499], ["N", 0.1667, 0.1667, 0.3499], ["N", 0.3333, 0.5, 0.3499], ["N", 0.5, 0.8333, 0.3499], ["N", 0.5, 0.3333, 0.3499], ["N", 0.6667, 0.6667, 0.3499], ["N", 0.8333, 1.0, 0.3499], ["N", 0.6667, 0.1667, 0.3499], ["N", 0.8333, 0.5, 0.3499], ["N", 0.0, 0.8333, 0.3499], ["N", 1.0, 0.3333, 0.3499], ["H", 0.3333, 1.0, 0.3289], ["H", 0.1667, 0.1667, 0.3289], ["H", 0.3333, 0.5, 0.3289], ["H", 0.5, 0.8333, 0.3289], ["H", 0.6667, 0.6667, 0.3289], ["H", 0.6667, 0.1667, 0.3289], ["H", 0.8333, 0.5, 0.3289], ["H", 0.0, 0.8333, 0.3289], ["H", 1.0, 0.3333, 0.3289], ["Ga", 0.9787, 0.4729, 0.0], ["Ga", 0.1693, 0.8287, 0.0012], ["Ga", 0.0029, 0.0065, 0.0006], ["Ga", 0.1691, 0.3332, 0.0014], ["Ga", 0.3313, 0.6678, 0.0029], ["Ga", 0.3296, 0.1603, 0.9988], ["Ga", 0.5049, 0.5069, 0.001], ["Ga", 0.6776, 0.8616, 0.9985], ["Ga", 0.5, 0.0024, 0.0012], ["Ga", 0.6651, 0.3381, 0.0006], ["Ga", 0.8427, 0.6733, 0.0002], ["Ga", 0.826, 0.1654, 0.9951], ["N", 0.1558, 0.653, 0.0125], ["N", 0.3318, 0.9965, 0.0139], ["N", 0.1719, 0.17, 0.0134], ["N", 0.3356, 0.5029, 0.0133], ["N", 0.4994, 0.8339, 0.0132], ["N", 0.4946, 0.3333, 0.0125], ["N", 0.6747, 0.68, 0.0105], ["N", 0.8428, 0.0093, 0.0146], ["N", 0.6636, 0.1697, 0.0127], ["N", 0.8312, 0.503, 0.014], ["N", 0.0067, 0.8382, 0.0125], ["N", 0.0023, 0.3245, 0.0139], ["Ga", 0.1642, 0.664, 0.0533], ["Ga", 0.3335, 0.0001, 0.0536], ["Ga", 0.1674, 0.1669, 0.0534], ["Ga", 0.3333, 0.4997, 0.0538], ["Ga", 0.5011, 0.834, 0.0536], ["Ga", 0.4988, 0.3324, 0.053], ["Ga", 0.6687, 0.6699, 0.0524], ["Ga", 0.8348, 0.0021, 0.0535], ["Ga", 0.6678, 0.1673, 0.0528], ["Ga", 0.8332, 0.5003, 0.0537], ["Ga", 0.0009, 0.8345, 0.0532], ["Ga", 0.9994, 0.3309, 0.0533], ["N", 0.0, 0.5, 0.0665], ["N", 0.1667, 0.8333, 0.0665], ["N", 0.0, 0.0, 0.0665], ["N", 0.1667, 0.3333, 0.0665], ["N", 0.3333, 0.6667, 0.0665], ["N", 0.3333, 0.1667, 0.0665], ["N", 0.5, 0.5, 0.0665], ["N", 0.6667, 0.8333, 0.0665], ["N", 0.5, 0.0, 0.0665], ["N", 0.6667, 0.3333, 0.0665], ["N", 0.8333, 0.6667, 0.0665], ["N", 0.8333, 0.1667, 0.0665], ["Ga", 0.0, 0.5, 0.1067], ["Ga", 0.1667, 0.8333, 0.1067], ["Ga", 0.0, 0.0, 0.1067], ["Ga", 0.1667, 0.3333, 0.1067], ["Ga", 0.3333, 0.6667, 0.1067], ["Ga", 0.3333, 0.1667, 0.1067], ["Ga", 0.5, 0.5, 0.1067], ["Ga", 0.6667, 0.8333, 0.1067], ["Ga", 0.5, 0.0, 0.1067], ["Ga", 0.6667, 0.3333, 0.1067], ["Ga", 0.8333, 0.6667, 0.1067], ["Ga", 0.8333, 0.1667, 0.1067], ["N", 0.1667, 0.6667, 0.1199], ["N", 0.3333, 1.0, 0.1199], ["N", 0.1667, 0.1667, 0.1199], ["N", 0.3333, 0.5, 0.1199], ["N", 0.5, 0.8333, 0.1199], ["N", 0.5, 0.3333, 0.1199], ["N", 0.6667, 0.6667, 0.1199], ["N", 0.8333, 1.0, 0.1199], ["N", 0.6667, 0.1667, 0.1199], ["N", 0.8333, 0.5, 0.1199], ["N", 0.0, 0.8333, 0.1199], ["N", 1.0, 0.3333, 0.1199], ["Ga", 0.1667, 0.6667, 0.1601], ["Ga", 0.3333, 1.0, 0.1601], ["Ga", 0.1667, 0.1667, 0.1601], ["Ga", 0.3333, 0.5, 0.1601], ["Ga", 0.5, 0.8333, 0.1601], ["Ga", 0.5, 0.3333, 0.1601], ["Ga", 0.6667, 0.6667, 0.1601], ["Ga", 0.8333, 1.0, 0.1601], ["Ga", 0.6667, 0.1667, 0.1601], ["Ga", 0.8333, 0.5, 0.1601], ["Ga", 0.0, 0.8333, 0.1601], ["Ga", 1.0, 0.3333, 0.1601], ["N", 0.0, 0.5, 0.1732], ["N", 0.1667, 0.8333, 0.1732], ["N", 0.0, 0.0, 0.1732], ["N", 0.1667, 0.3333, 0.1732], ["N", 0.3333, 0.6667, 0.1732], ["N", 0.3333, 0.1667, 0.1732], ["N", 0.5, 0.5, 0.1732], ["N", 0.6667, 0.8333, 0.1732], ["N", 0.5, 0.0, 0.1732], ["N", 0.6667, 0.3333, 0.1732], ["N", 0.8333, 0.6667, 0.1732], ["N", 0.8333, 0.1667, 0.1732], ["Ga", 0.0, 0.5, 0.2134], ["Ga", 0.1667, 0.8333, 0.2134], ["Ga", 0.0, 0.0, 0.2134], ["Ga", 0.1667, 0.3333, 0.2134], ["Ga", 0.3333, 0.6667, 0.2134], ["Ga", 0.3333, 0.1667, 0.2134], ["Ga", 0.5, 0.5, 0.2134], ["Ga", 0.6667, 0.8333, 0.2134], ["Ga", 0.5, 0.0, 0.2134], ["Ga", 0.6667, 0.3333, 0.2134], ["Ga", 0.8333, 0.6667, 0.2134], ["Ga", 0.8333, 0.1667, 0.2134], ["N", 0.1667, 0.6667, 0.2266], ["N", 0.3333, 1.0, 0.2266], ["N", 0.1667, 0.1667, 0.2266], ["N", 0.3333, 0.5, 0.2266], ["N", 0.5, 0.8333, 0.2266], ["N", 0.5, 0.3333, 0.2266], ["N", 0.6667, 0.6667, 0.2266], ["N", 0.8333, 1.0, 0.2266], ["N", 0.6667, 0.1667, 0.2266], ["N", 0.8333, 0.5, 0.2266], ["N", 0.0, 0.8333, 0.2266], ["N", 1.0, 0.3333, 0.2266], ["H", 0.3333, 1.0, 0.2475], ["H", 0.1667, 0.1667, 0.2475], ["H", 0.3333, 0.5, 0.2475], ["H", 0.5, 0.8333, 0.2475], ["H", 0.6667, 0.6667, 0.2475], ["H", 0.6667, 0.1667, 0.2475], ["H", 0.8333, 0.5, 0.2475], ["H", 0.0, 0.8333, 0.2475], ["H", 1.0, 0.3333, 0.2475], ["O", 0.8021, 0.4386, 0.9252], ["Be", 0.0424, 0.5429, 0.6718], ["Be", 0.1433, 0.812, 0.9026], ["O", 0.9061, 0.3832, 0.8819], ["Be", 0.6331, 0.0182, 0.9448], ["Be", 0.0382, 0.7415, 0.9435], ["Be", 0.1956, 0.2811, 0.7479], ["O", 0.4704, 0.579, 0.6561], ["O", 0.2128, 0.587, 0.8008], ["O", 0.3983, 0.4883, 0.795], ["O", 0.9867, 0.2676, 0.9209], ["O", 0.6951, 0.738, 0.7979], ["Ge", 0.3599, 0.7325, 0.7878], ["O", 0.9991, 0.4937, 0.7017], ["O", 0.0955, 0.1682, 0.6652], ["O", 0.7408, 0.3725, 0.6117], ["Be", 0.6337, 0.1038, 0.6264], ["O", 0.7033, 0.9668, 0.7812], ["Ge", 0.8539, 0.9097, 0.8564], ["O", 0.1243, 0.7114, 0.7408], ["O", 0.5283, 0.1158, 0.8875], ["Ge", 0.3612, 0.532, 0.9485], ["Be", 0.7535, 0.9266, 0.7529], ["Ge", 0.1781, 0.1875, 0.6308], ["O", 0.8346, 0.4864, 0.7454], ["O", 0.3044, 0.8681, 0.913], ["Be", 0.8933, 0.4852, 0.6239], ["Be", 0.3399, 0.0259, 0.6253], ["Be", 0.5774, 0.257, 0.7824], ["Ge", 0.8288, 0.7057, 0.8049], ["O", 0.6771, 0.2251, 0.7959], ["O", 0.3421, 0.6401, 0.6134], ["O", 0.605, 0.3248, 0.8474], ["O", 0.8198, 0.2147, 0.7526], ["O", 0.4777, 0.9878, 0.9628], ["O", 0.1213, 0.1783, 0.7229], ["Be", 0.9913, 0.0331, 0.7268], ["O", 0.7832, 0.543, 0.8166], ["O", 0.8802, 0.6604, 0.9616], ["O", 0.1171, 0.6804, 0.6557], ["O", 0.9117, 0.8033, 0.839], ["O", 0.3332, 0.3051, 0.6515], ["Be", 0.7488, 0.0772, 0.844], ["Ge", 0.1407, 0.0409, 0.9429], ["O", 0.1821, 0.1711, 0.9174], ["O", 0.5121, 0.5164, 0.6129], ["O", 0.0222, 0.0631, 0.6138], ["O", 0.3465, 0.6794, 0.9607], ["O", 0.4095, 0.693, 0.7564], ["Ge", 0.4226, 0.2213, 0.6677], ["O", 0.2043, 0.3731, 0.9616], ["O", 0.5981, 0.0549, 0.8375], ["Ge", 0.9122, 0.0543, 0.6736], ["Ge", 0.3913, 0.1918, 0.7365], ["Be", 0.1729, 0.2572, 0.6957], ["O", 0.1973, 0.8748, 0.6144], ["Ge", 0.7697, 0.1457, 0.7868], ["Ge", 0.7267, 0.5265, 0.9436], ["O", 0.0, 0.0788, 0.8551], ["Ge", 0.1851, 0.5026, 0.6265], ["Ge", 0.5171, 0.1498, 0.8511], ["Be", 0.4999, 0.8939, 0.8375], ["O", 0.3504, 0.302, 0.7551], ["Be", 0.7655, 0.3141, 0.9476], ["O", 0.6766, 0.5994, 0.9189], ["Ge", 0.0298, 0.1606, 0.8225], ["O", 0.3005, 0.1462, 0.6119], ["O", 0.4881, 0.0452, 0.6126], ["O", 0.1812, 0.3446, 0.6134], ["O", 0.9647, 0.8007, 0.7828], ["Be", 0.2723, 0.8963, 0.8556], ["O", 0.6591, 0.8798, 0.7276], ["O", 0.416, 0.2406, 0.7025], ["O", 0.4004, 0.7069, 0.6973], ["O", 0.5053, 0.5378, 0.9629], ["O", 0.7211, 0.1748, 0.9299], ["O", 0.8912, 0.4366, 0.6557], ["O", 0.2861, 0.4062, 0.7016], ["Ge", 0.9694, 0.6058, 0.7226], ["O", 0.5603, 0.2307, 0.7501], ["O", 0.0804, 0.8811, 0.9253], ["O", 0.2965, 0.4746, 0.9152], ["O", 0.9082, 0.9685, 0.7523], ["O", 0.1315, 0.336, 0.7679], ["O", 0.0326, 0.4849, 0.611], ["O", 0.0001, 0.8628, 0.6572], ["Be", 0.9778, 0.7476, 0.86], ["O", 0.0576, 0.6551, 0.9174], ["Be", 0.5056, 0.6496, 0.6253], ["O", 0.5343, 0.349, 0.7959], ["O", 0.7967, 0.8276, 0.8873], ["O", 0.8989, 0.198, 0.6864], ["Be", 0.6712, 0.329, 0.6399], ["O", 0.4149, 0.9177, 0.7274], ["O", 0.3951, 0.8469, 0.8632], ["O", 0.3423, 0.0389, 0.8429], ["O", 0.3514, 0.0537, 0.6569], ["O", 0.9302, 0.9533, 0.699], ["O", 0.052, 0.0663, 0.7978], ["O", 0.0034, 0.024, 0.9631], ["Be", 0.6573, 0.8469, 0.8067], ["Ge", 0.8361, 0.2204, 0.9005], ["Ge", 0.8118, 0.2848, 0.6771], ["O", 0.3181, 0.8655, 0.782], ["O", 0.8689, 0.173, 0.8182], ["Ge", 0.1538, 0.3064, 0.9251], ["O", 0.8644, 0.6296, 0.8797], ["O", 0.7239, 0.9197, 0.8372], ["O", 0.7701, 0.9481, 0.6551], ["O", 0.7759, 0.0928, 0.8765], ["Ge", 0.4819, 0.8021, 0.7274], ["O", 0.6276, 0.7977, 0.6134], ["O", 0.18, 0.7928, 0.9632], ["Be", 0.4803, 0.4465, 0.6421], ["O", 0.155, 0.3337, 0.8268], ["O", 0.2928, 0.1063, 0.9625], ["O", 0.9188, 0.6463, 0.6145], ["Ge", 0.9174, 0.5273, 0.898], ["Ge", 0.4715, 0.9413, 0.894], ["O", 0.6468, 0.3689, 0.9629], ["O", 0.2538, 0.0231, 0.7435], ["Be", 0.7263, 0.9414, 0.6264], ["Be", 0.436, 0.3891, 0.7826], ["Be", 0.6421, 0.4114, 0.8206], ["Ge", 0.2233, 0.4336, 0.7963], ["Ge", 0.0564, 0.7721, 0.6378], ["O", 0.9206, 0.7061, 0.7045], ["O", 0.7441, 0.078, 0.6115], ["O", 0.5733, 0.3712, 0.6535], ["Ge", 0.3453, 0.5499, 0.6816], ["O", 0.7133, 0.0003, 0.9703], ["O", 0.1294, 0.8116, 0.8701], ["O", 0.6697, 0.1951, 0.6525], ["Ge", 0.3462, 0.8383, 0.9467], ["O", 0.1793, 0.4934, 0.662], ["O", 0.491, 0.8022, 0.8131], ["O", 0.5366, 0.8936, 0.9223], ["Be", 0.7707, 0.6859, 0.8951], ["Ge", 0.7455, 0.3081, 0.7384], ["Be", 0.9786, 0.9448, 0.7777], ["O", 0.8668, 0.3352, 0.9721], ["Ge", 0.2674, 0.8721, 0.7481], ["Be", 0.9493, 0.8289, 0.6874], ["O", 0.7042, 0.2769, 0.7038]]}, "structure_after_r2scan": {"lattice_angstrom": [[9.567, 5.524, 0.0], [-9.567, 5.524, 0.0], [0.0, 0.0, 48.673]], "sites_fractional": [["Ga", 0.0041, 0.4976, 0.5735], ["Ga", 0.1698, 0.8387, 0.5771], ["Ga", 0.0046, 0.0084, 0.5777], ["Ga", 0.1669, 0.3329, 0.5743], ["Ga", 0.337, 0.6683, 0.5753], ["Ga", 0.3314, 0.1666, 0.5752], ["Ga", 0.5028, 0.4983, 0.5766], ["Ga", 0.6625, 0.8255, 0.5765], ["Ga", 0.4983, 0.0051, 0.5765], ["Ga", 0.675, 0.3381, 0.5761], ["Ga", 0.8448, 0.6658, 0.579], ["Ga", 0.821, 0.1527, 0.5776], ["N", 0.17, 0.6704, 0.5635], ["N", 0.332, 0.0008, 0.5622], ["N", 0.1681, 0.1699, 0.5618], ["N", 0.3353, 0.5004, 0.5625], ["N", 0.5003, 0.8369, 0.5635], ["N", 0.5035, 0.3323, 0.564], ["N", 0.6743, 0.6638, 0.5643], ["N", 0.8313, 0.9935, 0.5638], ["N", 0.6666, 0.1687, 0.5627], ["N", 0.8404, 0.5034, 0.5623], ["N", 0.0021, 0.8381, 0.5649], ["N", 0.9937, 0.3232, 0.5635], ["Ga", 0.1678, 0.6683, 0.5231], ["Ga", 0.3332, 0.9999, 0.5228], ["Ga", 0.1665, 0.1666, 0.5225], ["Ga", 0.334, 0.5001, 0.5228], ["Ga", 0.5003, 0.8345, 0.5233], ["Ga", 0.5006, 0.3332, 0.5235], ["Ga", 0.6687, 0.6665, 0.5239], ["Ga", 0.8333, 0.9992, 0.5237], ["Ga", 0.6668, 0.1671, 0.5231], ["Ga", 0.8336, 0.501, 0.5227], ["Ga", 0.9997, 0.8339, 0.5241], ["Ga", 0.9982, 0.3306, 0.5231], ["N", 0.0, 0.5, 0.5099], ["N", 0.1667, 0.8333, 0.5099], ["N", 0.0, 0.0, 0.5099], ["N", 0.1667, 0.3333, 0.5099], ["N", 0.3333, 0.6667, 0.5099], ["N", 0.3333, 0.1667, 0.5099], ["N", 0.5, 0.5, 0.5099], ["N", 0.6667, 0.8333, 0.5099], ["N", 0.5, 0.0, 0.5099], ["N", 0.6667, 0.3333, 0.5099], ["N", 0.8333, 0.6667, 0.5099], ["N", 0.8333, 0.1667, 0.5099], ["Ga", 0.0, 0.5, 0.4697], ["Ga", 0.1667, 0.8333, 0.4697], ["Ga", 0.0, 0.0, 0.4697], ["Ga", 0.1667, 0.3333, 0.4697], ["Ga", 0.3333, 0.6667, 0.4697], ["Ga", 0.3333, 0.1667, 0.4697], ["Ga", 0.5, 0.5, 0.4697], ["Ga", 0.6667, 0.8333, 0.4697], ["Ga", 0.5, 0.0, 0.4697], ["Ga", 0.6667, 0.3333, 0.4697], ["Ga", 0.8333, 0.6667, 0.4697], ["Ga", 0.8333, 0.1667, 0.4697], ["N", 0.1667, 0.6667, 0.4566], ["N", 0.3333, 1.0, 0.4566], ["N", 0.1667, 0.1667, 0.4566], ["N", 0.3333, 0.5, 0.4566], ["N", 0.5, 0.8333, 0.4566], ["N", 0.5, 0.3333, 0.4566], ["N", 0.6667, 0.6667, 0.4566], ["N", 0.8333, 1.0, 0.4566], ["N", 0.6667, 0.1667, 0.4566], ["N", 0.8333, 0.5, 0.4566], ["N", 0.0, 0.8333, 0.4566], ["N", 1.0, 0.3333, 0.4566], ["Ga", 0.1667, 0.6667, 0.4164], ["Ga", 0.3333, 1.0, 0.4164], ["Ga", 0.1667, 0.1667, 0.4164], ["Ga", 0.3333, 0.5, 0.4164], ["Ga", 0.5, 0.8333, 0.4164], ["Ga", 0.5, 0.3333, 0.4164], ["Ga", 0.6667, 0.6667, 0.4164], ["Ga", 0.8333, 1.0, 0.4164], ["Ga", 0.6667, 0.1667, 0.4164], ["Ga", 0.8333, 0.5, 0.4164], ["Ga", 0.0, 0.8333, 0.4164], ["Ga", 1.0, 0.3333, 0.4164], ["N", 0.0, 0.5, 0.4032], ["N", 0.1667, 0.8333, 0.4032], ["N", 0.0, 0.0, 0.4032], ["N", 0.1667, 0.3333, 0.4032], ["N", 0.3333, 0.6667, 0.4032], ["N", 0.3333, 0.1667, 0.4032], ["N", 0.5, 0.5, 0.4032], ["N", 0.6667, 0.8333, 0.4032], ["N", 0.5, 0.0, 0.4032], ["N", 0.6667, 0.3333, 0.4032], ["N", 0.8333, 0.6667, 0.4032], ["N", 0.8333, 0.1667, 0.4032], ["Ga", 0.0, 0.5, 0.363], ["Ga", 0.1667, 0.8333, 0.363], ["Ga", 0.0, 0.0, 0.363], ["Ga", 0.1667, 0.3333, 0.363], ["Ga", 0.3333, 0.6667, 0.363], ["Ga", 0.3333, 0.1667, 0.363], ["Ga", 0.5, 0.5, 0.363], ["Ga", 0.6667, 0.8333, 0.363], ["Ga", 0.5, 0.0, 0.363], ["Ga", 0.6667, 0.3333, 0.363], ["Ga", 0.8333, 0.6667, 0.363], ["Ga", 0.8333, 0.1667, 0.363], ["N", 0.1667, 0.6667, 0.3499], ["N", 0.3333, 1.0, 0.3499], ["N", 0.1667, 0.1667, 0.3499], ["N", 0.3333, 0.5, 0.3499], ["N", 0.5, 0.8333, 0.3499], ["N", 0.5, 0.3333, 0.3499], ["N", 0.6667, 0.6667, 0.3499], ["N", 0.8333, 1.0, 0.3499], ["N", 0.6667, 0.1667, 0.3499], ["N", 0.8333, 0.5, 0.3499], ["N", 0.0, 0.8333, 0.3499], ["N", 1.0, 0.3333, 0.3499], ["H", 0.3333, 1.0, 0.3289], ["H", 0.1667, 0.1667, 0.3289], ["H", 0.3333, 0.5, 0.3289], ["H", 0.5, 0.8333, 0.3289], ["H", 0.6667, 0.6667, 0.3289], ["H", 0.6667, 0.1667, 0.3289], ["H", 0.8333, 0.5, 0.3289], ["H", 0.0, 0.8333, 0.3289], ["H", 1.0, 0.3333, 0.3289], ["Ga", 0.9767, 0.472, 0.9998], ["Ga", 0.1675, 0.8277, 0.0008], ["Ga", 0.0002, 0.0053, 0.0007], ["Ga", 0.1665, 0.3319, 0.0014], ["Ga", 0.3293, 0.6666, 0.0025], ["Ga", 0.3261, 0.158, 0.9987], ["Ga", 0.5018, 0.5051, 0.0011], ["Ga", 0.6748, 0.8601, 0.9983], ["Ga", 0.4975, 0.0008, 0.0014], ["Ga", 0.6628, 0.3368, 0.0008], ["Ga", 0.8407, 0.6718, 0.0002], ["Ga", 0.8232, 0.1642, 0.9949], ["N", 0.1546, 0.6522, 0.0125], ["N", 0.3295, 0.9954, 0.0141], ["N", 0.1695, 0.169, 0.0136], ["N", 0.3333, 0.502, 0.0134], ["N", 0.4971, 0.8323, 0.0134], ["N", 0.4919, 0.3317, 0.0126], ["N", 0.6726, 0.6787, 0.0105], ["N", 0.8399, 0.0081, 0.0146], ["N", 0.6617, 0.1687, 0.0128], ["N", 0.8294, 0.5018, 0.0141], ["N", 0.0049, 0.8369, 0.0125], ["N", 0.0001, 0.3236, 0.0139], ["Ga", 0.164, 0.6639, 0.0531], ["Ga", 0.3331, 0.9999, 0.0536], ["Ga", 0.1672, 0.167, 0.0533], ["Ga", 0.3328, 0.4997, 0.0537], ["Ga", 0.5007, 0.8337, 0.0536], ["Ga", 0.4983, 0.3321, 0.053], ["Ga", 0.6685, 0.6699, 0.0523], ["Ga", 0.8345, 0.002, 0.0534], ["Ga", 0.6674, 0.1672, 0.0529], ["Ga", 0.8331, 0.5003, 0.0537], ["Ga", 0.0008, 0.8344, 0.0531], ["Ga", 0.9993, 0.3309, 0.0532], ["N", 0.0, 0.5, 0.0665], ["N", 0.1667, 0.8333, 0.0665], ["N", 0.0, 0.0, 0.0665], ["N", 0.1667, 0.3333, 0.0665], ["N", 0.3333, 0.6667, 0.0665], ["N", 0.3333, 0.1667, 0.0665], ["N", 0.5, 0.5, 0.0665], ["N", 0.6667, 0.8333, 0.0665], ["N", 0.5, 0.0, 0.0665], ["N", 0.6667, 0.3333, 0.0665], ["N", 0.8333, 0.6667, 0.0665], ["N", 0.8333, 0.1667, 0.0665], ["Ga", 0.0, 0.5, 0.1067], ["Ga", 0.1667, 0.8333, 0.1067], ["Ga", 0.0, 0.0, 0.1067], ["Ga", 0.1667, 0.3333, 0.1067], ["Ga", 0.3333, 0.6667, 0.1067], ["Ga", 0.3333, 0.1667, 0.1067], ["Ga", 0.5, 0.5, 0.1067], ["Ga", 0.6667, 0.8333, 0.1067], ["Ga", 0.5, 0.0, 0.1067], ["Ga", 0.6667, 0.3333, 0.1067], ["Ga", 0.8333, 0.6667, 0.1067], ["Ga", 0.8333, 0.1667, 0.1067], ["N", 0.1667, 0.6667, 0.1199], ["N", 0.3333, 1.0, 0.1199], ["N", 0.1667, 0.1667, 0.1199], ["N", 0.3333, 0.5, 0.1199], ["N", 0.5, 0.8333, 0.1199], ["N", 0.5, 0.3333, 0.1199], ["N", 0.6667, 0.6667, 0.1199], ["N", 0.8333, 1.0, 0.1199], ["N", 0.6667, 0.1667, 0.1199], ["N", 0.8333, 0.5, 0.1199], ["N", 0.0, 0.8333, 0.1199], ["N", 1.0, 0.3333, 0.1199], ["Ga", 0.1667, 0.6667, 0.1601], ["Ga", 0.3333, 1.0, 0.1601], ["Ga", 0.1667, 0.1667, 0.1601], ["Ga", 0.3333, 0.5, 0.1601], ["Ga", 0.5, 0.8333, 0.1601], ["Ga", 0.5, 0.3333, 0.1601], ["Ga", 0.6667, 0.6667, 0.1601], ["Ga", 0.8333, 1.0, 0.1601], ["Ga", 0.6667, 0.1667, 0.1601], ["Ga", 0.8333, 0.5, 0.1601], ["Ga", 0.0, 0.8333, 0.1601], ["Ga", 1.0, 0.3333, 0.1601], ["N", 0.0, 0.5, 0.1732], ["N", 0.1667, 0.8333, 0.1732], ["N", 0.0, 0.0, 0.1732], ["N", 0.1667, 0.3333, 0.1732], ["N", 0.3333, 0.6667, 0.1732], ["N", 0.3333, 0.1667, 0.1732], ["N", 0.5, 0.5, 0.1732], ["N", 0.6667, 0.8333, 0.1732], ["N", 0.5, 0.0, 0.1732], ["N", 0.6667, 0.3333, 0.1732], ["N", 0.8333, 0.6667, 0.1732], ["N", 0.8333, 0.1667, 0.1732], ["Ga", 0.0, 0.5, 0.2134], ["Ga", 0.1667, 0.8333, 0.2134], ["Ga", 0.0, 0.0, 0.2134], ["Ga", 0.1667, 0.3333, 0.2134], ["Ga", 0.3333, 0.6667, 0.2134], ["Ga", 0.3333, 0.1667, 0.2134], ["Ga", 0.5, 0.5, 0.2134], ["Ga", 0.6667, 0.8333, 0.2134], ["Ga", 0.5, 0.0, 0.2134], ["Ga", 0.6667, 0.3333, 0.2134], ["Ga", 0.8333, 0.6667, 0.2134], ["Ga", 0.8333, 0.1667, 0.2134], ["N", 0.1667, 0.6667, 0.2266], ["N", 0.3333, 1.0, 0.2266], ["N", 0.1667, 0.1667, 0.2266], ["N", 0.3333, 0.5, 0.2266], ["N", 0.5, 0.8333, 0.2266], ["N", 0.5, 0.3333, 0.2266], ["N", 0.6667, 0.6667, 0.2266], ["N", 0.8333, 1.0, 0.2266], ["N", 0.6667, 0.1667, 0.2266], ["N", 0.8333, 0.5, 0.2266], ["N", 0.0, 0.8333, 0.2266], ["N", 1.0, 0.3333, 0.2266], ["H", 0.3333, 1.0, 0.2475], ["H", 0.1667, 0.1667, 0.2475], ["H", 0.3333, 0.5, 0.2475], ["H", 0.5, 0.8333, 0.2475], ["H", 0.6667, 0.6667, 0.2475], ["H", 0.6667, 0.1667, 0.2475], ["H", 0.8333, 0.5, 0.2475], ["H", 0.0, 0.8333, 0.2475], ["H", 1.0, 0.3333, 0.2475], ["O", 0.7971, 0.4376, 0.9254], ["Be", 0.0376, 0.5467, 0.6731], ["Be", 0.1332, 0.8106, 0.9029], ["O", 0.8963, 0.3788, 0.882], ["Be", 0.6248, 0.0171, 0.9454], ["Be", 0.0332, 0.7375, 0.9438], ["Be", 0.1838, 0.2854, 0.7494], ["O", 0.4631, 0.5797, 0.6566], ["O", 0.1976, 0.5906, 0.8015], ["O", 0.3807, 0.4894, 0.7977], ["O", 0.9798, 0.2661, 0.9209], ["O", 0.6869, 0.7403, 0.7983], ["Ge", 0.349, 0.7331, 0.7888], ["O", 0.0073, 0.5104, 0.7035], ["O", 0.0848, 0.1709, 0.6658], ["O", 0.7338, 0.3738, 0.6123], ["Be", 0.625, 0.1006, 0.6269], ["O", 0.6905, 0.9687, 0.7827], ["Ge", 0.8421, 0.9108, 0.8579], ["O", 0.1193, 0.7239, 0.7437], ["O", 0.517, 0.1186, 0.8883], ["Ge", 0.3558, 0.5285, 0.9484], ["Be", 0.7438, 0.9286, 0.7549], ["Ge", 0.1696, 0.189, 0.6317], ["O", 0.8328, 0.4943, 0.7462], ["O", 0.2944, 0.8734, 0.9134], ["Be", 0.887, 0.486, 0.6251], ["Be", 0.3322, 0.0279, 0.6259], ["Be", 0.571, 0.2695, 0.7831], ["Ge", 0.8208, 0.7092, 0.8059], ["O", 0.6569, 0.2227, 0.7978], ["O", 0.3362, 0.6403, 0.6137], ["O", 0.5935, 0.3269, 0.8484], ["O", 0.8049, 0.2171, 0.7542], ["O", 0.4722, 0.9866, 0.9634], ["O", 0.1105, 0.1835, 0.7242], ["Be", 0.9811, 0.0373, 0.7282], ["O", 0.7759, 0.5479, 0.8186], ["O", 0.876, 0.6566, 0.9619], ["O", 0.1094, 0.6816, 0.6558], ["O", 0.9006, 0.8061, 0.8403], ["O", 0.3238, 0.3053, 0.6524], ["Be", 0.7327, 0.0734, 0.845], ["Ge", 0.1324, 0.0373, 0.9429], ["O", 0.175, 0.1681, 0.9177], ["O", 0.5042, 0.515, 0.6134], ["O", 0.0164, 0.0648, 0.6138], ["O", 0.344, 0.6774, 0.9607], ["O", 0.3971, 0.6938, 0.7572], ["Ge", 0.4121, 0.2217, 0.6689], ["O", 0.1982, 0.3706, 0.9618], ["O", 0.5826, 0.0515, 0.8387], ["Ge", 0.9029, 0.0553, 0.6746], ["Ge", 0.3858, 0.2034, 0.738], ["Be", 0.1623, 0.2621, 0.6969], ["O", 0.1896, 0.8772, 0.6149], ["Ge", 0.752, 0.1467, 0.7882], ["Ge", 0.7209, 0.5238, 0.9437], ["O", 0.985, 0.0825, 0.8569], ["Ge", 0.1788, 0.5043, 0.6273], ["Ge", 0.5053, 0.1515, 0.8515], ["Be", 0.4848, 0.8904, 0.8383], ["O", 0.3409, 0.3113, 0.7564], ["Be", 0.7612, 0.3135, 0.9479], ["O", 0.6684, 0.5989, 0.92], ["Ge", 0.0128, 0.163, 0.8242], ["O", 0.2942, 0.1486, 0.6124], ["O", 0.4807, 0.0458, 0.6129], ["O", 0.1737, 0.3455, 0.614], ["O", 0.9592, 0.8054, 0.7845], ["Be", 0.2589, 0.8969, 0.8559], ["O", 0.6508, 0.8812, 0.7293], ["O", 0.4058, 0.2437, 0.7036], ["O", 0.3978, 0.7126, 0.6979], ["O", 0.4978, 0.531, 0.9632], ["O", 0.7142, 0.1728, 0.9308], ["O", 0.8889, 0.4358, 0.6568], ["O", 0.2791, 0.4098, 0.7023], ["Ge", 0.9706, 0.6167, 0.7241], ["O", 0.5572, 0.2473, 0.7508], ["O", 0.0688, 0.8761, 0.9261], ["O", 0.2907, 0.4711, 0.9154], ["O", 0.8998, 0.9724, 0.754], ["O", 0.1167, 0.3372, 0.7695], ["O", 0.0261, 0.4857, 0.6116], ["O", 0.9902, 0.8641, 0.6578], ["Be", 0.9651, 0.7467, 0.8606], ["O", 0.0513, 0.6527, 0.9173], ["Be", 0.5005, 0.6495, 0.6258], ["O", 0.5275, 0.361, 0.7969], ["O", 0.7885, 0.8276, 0.8888], ["O", 0.8861, 0.1968, 0.6876], ["Be", 0.6551, 0.3241, 0.6395], ["O", 0.4087, 0.9225, 0.7285], ["O", 0.38, 0.8446, 0.8639], ["O", 0.3296, 0.0413, 0.8443], ["O", 0.3421, 0.0548, 0.6576], ["O", 0.9232, 0.9568, 0.7003], ["O", 0.0386, 0.0676, 0.8004], ["O", 0.9972, 0.024, 0.9635], ["Be", 0.6451, 0.8452, 0.8079], ["Ge", 0.8265, 0.2173, 0.9009], ["Ge", 0.7992, 0.2817, 0.677], ["O", 0.3178, 0.8739, 0.7837], ["O", 0.8508, 0.1724, 0.8198], ["Ge", 0.1464, 0.3034, 0.9251], ["O", 0.8545, 0.6275, 0.8805], ["O", 0.7109, 0.9174, 0.8385], ["O", 0.7613, 0.9481, 0.656], ["O", 0.7577, 0.0859, 0.8779], ["Ge", 0.4737, 0.8051, 0.7286], ["O", 0.624, 0.797, 0.6138], ["O", 0.1763, 0.7884, 0.9631], ["Be", 0.4718, 0.4463, 0.6428], ["O", 0.1339, 0.3377, 0.8285], ["O", 0.2838, 0.1002, 0.9628], ["O", 0.9114, 0.6469, 0.6152], ["Ge", 0.9108, 0.5253, 0.8978], ["Ge", 0.4591, 0.9441, 0.8939], ["O", 0.6443, 0.3664, 0.9633], ["O", 0.2531, 0.0345, 0.7462], ["Be", 0.721, 0.9411, 0.627], ["Be", 0.4246, 0.397, 0.7842], ["Be", 0.6333, 0.4167, 0.8219], ["Ge", 0.2058, 0.4353, 0.798], ["Ge", 0.0485, 0.7745, 0.6386], ["O", 0.9164, 0.7128, 0.7059], ["O", 0.7368, 0.0766, 0.6119], ["O", 0.5629, 0.3696, 0.654], ["Ge", 0.3398, 0.554, 0.6824], ["O", 0.707, 0.9977, 0.9703], ["O", 0.117, 0.8108, 0.8706], ["O", 0.6589, 0.1939, 0.6526], ["Ge", 0.344, 0.8383, 0.946], ["O", 0.1748, 0.4977, 0.6627], ["O", 0.4785, 0.7977, 0.8144], ["O", 0.5204, 0.8909, 0.9228], ["Be", 0.7616, 0.6847, 0.8958], ["Ge", 0.7412, 0.3172, 0.7388], ["Be", 0.97, 0.9485, 0.7796], ["O", 0.8644, 0.3347, 0.9722], ["Ge", 0.2656, 0.8828, 0.75], ["Be", 0.9421, 0.8328, 0.6883], ["O", 0.6997, 0.285, 0.7041]]}, "definitions": "The barrier for holes is the channel's valence edge less the insulator's, and that for electrons is the insulator's conduction edge less the channel's. By our own rule, the glass's valence edge passes over one filled level for every 20 anions, which in oxides usually puts it 0.2 to 0.7 eV under the highest, and with nitrogen can put it further. Its conduction edge passes over up to as many empty levels that are spread over fewer than ten atoms.", "run_times": ["r²SCAN and HSE06 on the channel's crystal (4 atoms): 11 s on 16 vCPUs (Intel Xeon).", "melt, quench and vibrations of the glass with PET-MAD, 6 runs (125 atoms): 2,132 to 2,856 s each on 4 vCPUs (AMD EPYC).", "r²SCAN relaxation of the glass in the DFT code, 6 runs (125 atoms): 240 to 621 s each on 16 vCPUs (Intel Xeon).", "levels of the glass in the DFT code, once with HSE06 and twice with dielectric-dependent PBE0, 6 runs (125 atoms): 459 to 2,367 s each on 16 vCPUs (Intel Xeon).", "melt and quench of the insulator on the channel with PET-MAD, 10 runs (312 atoms): 1,367 to 1,935 s each on 16 vCPUs (AMD EPYC).", "r²SCAN relaxation of the stack in the DFT code, 10 runs (402 atoms): 409 to 1,261 s each on 16 vCPUs (Intel Xeon)."]}